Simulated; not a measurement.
{"formula": "KPb2Cl5", "space_group": "P2_1/c", "property": "the elastic constants, and the bulk, shear and Young's moduli", "method": {"name": "small strains, starting from the crystal as relaxed in r²SCAN+D4", "program": "our DFT code", "run_in": "r²SCAN+D4", "as_run": ["Our DFT code strained the relaxed crystal, in r²SCAN+D4."], "in_general": "The cell is strained slightly along each independent direction, its atoms are relaxed, and the elastic constants are read from the stresses, in the ground state's own method and magnetic order. The moduli are Hill's means for a dense polycrystal at 0 K. They say how a perfect crystal gives at first, and nothing of when it yields or breaks. Our DFT code, VASP or ABINIT gives the forces and stresses, and our own scripts fit the constants to them. Outside our DFT code they also relax the atoms, and they correct VASP's stress for its cutoff."}, "notes": ["Our DFT code strained the relaxed crystal, in r²SCAN+D4."], "values": {"bulk_modulus_in_GPa": 27, "shear_modulus_in_GPa": 13, "Young's_modulus_in_GPa": 33}, "structure": {"cell": {"a": 8.833, "b": 7.927, "c": 12.49, "beta": 89.99}, "sites": [["K", "4e", 0.0093, 0.0493, 0.3296], ["Pb", "4e", 0.2447, 0.5678, 0.4937], ["Pb", "4e", 0.5085, 0.0069, 0.3248], ["Cl", "4e", 0.0414, 0.1774, 0.0841], ["Cl", "4e", 0.2643, 0.6894, 0.7211], ["Cl", "4e", 0.269, 0.1549, 0.8117], ["Cl", "4e", 0.276, 0.5396, 0.9985], ["Cl", "4e", 0.4575, 0.1657, 0.0989]], "relaxed_in": "r²SCAN+D4", "starting_structure": "a measured one from the Crystallography Open Database"}, "notes_on_the_results": {"notes": ["Elastic constants in GPa (atoms relaxed under strains of about 1%, x along a and y in the plane of a and b): C₁₁ = 46.5, C₁₂ = 20.3, C₁₃ = 21.9, C₂₂ = 37.5, C₂₃ = 16.4, C₃₃ = 40.9, C₄₄ = 13.2, C₅₅ = 13.2, C₆₆ = 16.4, C₁₅ = 1.0, C₂₅ = 0.2, C₃₅ = 0.2, C₄₆ = 0.2.", "A polycrystal, by Hill's mean: bulk modulus 26.6 GPa, shear modulus 12.8 GPa, Young's modulus 33.1 GPa, Poisson's ratio 0.29.", "A scan of these strained cells with the program dftd4 found no sharp step in D4."]}, "run_times": {"this_calculation": ["Our DFT code, r²SCAN+D4 relaxation in a fixed cell for the elastic constants, 9 runs (32 atoms, 24 k-points): from 20 s (1 step) to 3.4 min (7 steps) on 16 vCPUs, summing to 18 min.", "dftd4, D4 dispersion coefficients under strain (32 atoms): 2 s on 4 vCPUs (Intel Xeon).", "Together these used 4.7 vCPU-hours."]}}